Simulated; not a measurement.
{"formula": "Sr5SnGe2", "space_group": "I4/mcm", "property": "electric field gradients and quadrupole couplings", "method": {"name": "r²SCAN", "program": "dft", "known_error": "In our tests on 74 crystals, 83 quadrupole couplings of various elements lay typically 10% from the measured ones, and within 25% four times in five, though small ones can be far off."}, "notes": ["The gradients are for atoms at rest. Vzz is the tensor's principal value of largest size. A coupling is the size of eQVzz/h, for the isotope's tabulated quadrupole moment Q (Stone, IAEA, INDC(NDS)-0833, 2021). A site's number counts its element's sites in the structure's order.", "Spin–orbit coupling is left out, which can move the gradients at and beside Sn. In our tests it moved some heavy elements' by next to nothing, and Bi's in Bi₂Se₃ by over half."], "caution": "Some of these results are doubtful; see the notes after them.", "values": {"sites": {"Sr1": {"Vzz_1e21_V_per_m2": 8.43, "asymmetry": 0.0, "isotope": "87Sr", "quadrupole_coupling_size_MHz": 62.2, "highest_NQR_line_MHz": 10.4}, "Sr2": {"Vzz_1e21_V_per_m2": 4.76, "asymmetry": 0.14, "isotope": "87Sr", "quadrupole_coupling_size_MHz": 35.1, "highest_NQR_line_MHz": 5.84}, "Sn": {"Vzz_1e21_V_per_m2": -1.38, "asymmetry": 0.0}, "Ge": {"Vzz_1e21_V_per_m2": 12.4, "asymmetry": 0.14, "Vzz_axis": "at right angles to c (towards a neighbouring Ge)", "isotope": "73Ge", "quadrupole_coupling_size_MHz": 58.7, "highest_NQR_line_MHz": 9.76}}}, "structure": {"cell": {"a": 8.287, "c": 16.063}, "sites": [["Sr", "4c", 0, 0, 0], ["Sr", "16l", 0.1784, 0.6784, 0.1354], ["Sn", "4a", 0, 0, 0.25], ["Ge", "8h", 0.387, 0.887, 0]], "relaxed_in": "r²SCAN", "starting_structure": "a calculated one from the Alexandria database"}, "ground_state": {"method": "r²SCAN", "program": "dft", "energy_above_hull_meV_per_atom": 0, "magnetic_order": "none"}, "notes_on_the_results": {"notes": ["Among the atoms of Ge, Vzz lies along 2 different directions.", "By Löwdin's projections, Ge's p orbital along the axis of Vzz holds 0.86 electrons, and the two across it 1.19 each on average. These counts move charge from anions to cations, so they compare only between sites with like neighbours, and to about 0.03 electron. In our tests such counts followed large changes of a gradient, but not always those of about 10%.", "At Sr1, Sr2 and Sn, a coarser mesh of k-points may change the gradient by up to a quarter, or by 0.04 × 10²¹ V/m² where it is small.", "The remaining notes are on the crystal's structure and ground state.", "The ground state's bands, in r²SCAN, touch or overlap only slightly, and that functional can close a real gap."]}, "run_times": {"this_property": ["r²SCAN single point with electric field gradients, 2 runs (16 atoms): 12 s (200 k-points) and 19 s (392 k-points) on 16 vCPUs (AMD EPYC).", "r²SCAN single point (16 atoms, 200 k-points): 18 s on 16 vCPUs (AMD EPYC).", "Together these used 13 vCPU-minutes."]}}